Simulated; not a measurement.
{"step": "Ir(CH3C(O)CHC(CH2)O)(CO)2* → Ir(CO)2* + CH3C(O)CHC(CH2)O*", "face": "Ir(100)", "about": "Part of a network of reactions for the thermal atomic layer deposition of Ir on itself. The slab was cut from the crystal at rev-vdW-DF2's lattice (a = 3.859 Å), and is 7.7 Å thick, with its lowest 60% of atoms held. In rev-vdW-DF2 its surface energy is 22% above that of the lowest face that was tried, (111). In rev-vdW-DF2's tests of this slab with Cl, CO and an adatom, a finer k-mesh than the energies' moved an energy of adsorption by up to 0.009 eV (0.5%), a wider cell (where the site was the same) by 0.02 eV (0.9%), and more held layers by 0.06 eV (3.3%), where the percentages are of those energies' mean size. This face is as it was cut. A real clean Ir(100) takes on a denser, nearly hexagonal top layer, which many adsorbates undo, and which wasn't calculated.", "method": "Plane-wave PAW DFT in our DFT code. rev-vdW-DF2 made the structures and vibrations, from starts that learned potentials proposed, and r²SCAN+rVV10, optB88-vdW and RPBE are single points on those structures. optB88-vdW is close kin to rev-vdW-DF2, so their agreement shows little, and RPBE has no dispersion, so it binds large fragments too weakly. A star marks what is adsorbed. Each fragment is alone in its cell on a clean face, where a film that grows is crowded and rough. Energies are electronic, with no zero-point energy unless they say so. The slab is Ir125, with its lowest 75 atoms held, in a cell of 1.86 nm² by 25 Å, with a dipole correction. Its k-mesh is 2×2 shifted for structures and 3×3 shifted for energies, which are extrapolated from a Gaussian smearing of 0.2 eV. Each energy had a search for lower electronic states. rev-vdW-DF2's also tested for a magnet, and the other methods have spin only where it found one. Wavenumbers are with the slab held still, so by the reduced mass the stretch of a bond to one of its atoms is too low, by up to about half where that atom is much the lighter. Reactants and products are each at their lowest found, and apart, from runs that aren't among those timed here. Atoms count as bonded within 1.22 times the sum of their covalent radii plus 0.1 Å, and hollows of different stacking aren't told apart.", "search": "The learned potential PET-MAD began 64 scans, and refined the lowest, which it also tried at 24 other places. Another learned potential climbed from 32 copies of the lowest tops. DFT tried 4 of the lowest paths, and a lower one may exist. Moves between sites and conformers are taken to be faster than the step. One calculator jumped between all these structures, which is the likely cause of any warning on its trajectory's energy.", "known_errors": ["Against 15 barriers of small molecules on Ru, Rh, Ir and NiAl, derived from measurements (three are those of functionals that match molecular beams, one of them RPBE), the mean absolute error was 0.41 eV (46% of the mean size) in rev-vdW-DF2, 0.50 (55%) in r²SCAN+rVV10, 0.35 (39%) in optB88-vdW and 0.16 (18%) in RPBE. On average rev-vdW-DF2 put the 7 from the gas 0.56 eV (77%) too low, the 5 splittings on the surface 0.29 eV (31%) too low and the 3 recombinations 0.28 eV (22%) too high. In rev-vdW-DF2, 29 differences between them of over 0.2 eV (0.87 on average) were 58% off, and 86% had the right sign. So rev-vdW-DF2 missed our pass mark (0.2 eV and 25%, with differences under 50% off and 85% right in sign). RPBE met it. Trends between faces are barely tested. No measured case had a halogen, a precursor or a large ligand, or was on Mo or a silicide.", "In all 26 whole reactions that were checked against tabulated enthalpies (of metal halides, carbonyls and RuO₄), all four methods put the way from the gaseous precursor to the film too far uphill, by a mean 1.6 to 1.9 eV a molecule (47% to 57% of the mean size). Their spread doesn't show this error, and how it's shared among the steps is unknown.", "A random 162 steps were searched again on PET-MAD alone, about three times as hard and from another seed. In rev-vdW-DF2 its top was over 0.1 eV lower (about 14% of a typical barrier) in 24, and that much higher in 11. Only 10 of the lower ones were converged saddles that lead to the products, and those were at most 0.5 eV lower.", "As a test of the program alone, VASP made r²SCAN+rVV10 single points on the same structures for 1099 steps of smaller fragments without spin. Its barriers differed from our DFT code's by a mean 0.004 eV (0.6% of their mean size), and by at most 0.03."], "outcome": "In DFT a rough band between a minimum of the reactants and one of the products showed no saddle above both, so the top is the highest minimum on it.", "top_above_the_reactants_eV": {"rev-vdW-DF2": 0.5, "r²SCAN+rVV10": 0.55, "optB88-vdW": 0.48, "RPBE": 0.45, "range": "0.10 eV, 20% of their mean size (0.07 eV without RPBE)"}, "reaction_energy_eV": {"rev-vdW-DF2": -0.32, "r²SCAN+rVV10": -0.35, "optB88-vdW": -0.28, "RPBE": -0.25, "range": "0.10 eV, 33% of their mean size (0.07 eV without RPBE)", "signs": "agree"}, "rates": {"about": "By transition-state theory, at kT/h over the highest in free energy of the top and the two sides, with no tunnelling, diffusion or count of equivalent paths. Where two fragments meet, a constant is per site, and is to be multiplied by both coverages. The adsorbate's atoms vibrate harmonically on a rigid slab, with imaginary modes and those under 50 cm⁻¹ raised to that, which understates the entropy of what is loosely bound.", "°C": [200, 300, 400], "forward": {"rev-vdW-DF2_zero_point_change_to_the_top_eV": -0.01, "rev-vdW-DF2_prefactor_over_the_top_at_300_°C_per_s": "3.9e+13", "log10_rate_constant_per_s": {"rev-vdW-DF2": [8.3, 9.3, 10.0], "r²SCAN+rVV10": [7.7, 8.8, 9.6], "optB88-vdW": [8.4, 9.4, 10.1], "RPBE": [8.8, 9.7, 10.4], "range": [1.1, 0.9, 0.8], "range_without_RPBE": [0.7, 0.6, 0.5]}}, "backward": {"rev-vdW-DF2_zero_point_change_to_the_top_eV": -0.02, "rev-vdW-DF2_prefactor_over_the_top_at_300_°C_per_s": "1.9e+14", "log10_rate_constant_per_s": {"rev-vdW-DF2": [5.6, 7.2, 8.4], "r²SCAN+rVV10": [4.8, 6.5, 7.8], "optB88-vdW": [6.3, 7.8, 8.8], "RPBE": [6.9, 8.3, 9.3], "range": [2.1, 1.8, 1.5], "range_without_RPBE": [1.5, 1.3, 1.0]}}}, "in_rev-vdW-DF2": {"apart": {"Ir(CH3C(O)CHC(CH2)O)(CO)2*": "Ir to 4 Ir; C to 1 Ir (×3); O to 2 Ir", "Ir(CO)2*": "Ir to 4 Ir", "CH3C(O)CHC(CH2)O*": "C to 1 Ir (×3); O to 2 Ir (×2)"}, "along_the_path": {"before": {"eV_against_the_top_on_the_structures_mesh": -0.05, "parting_Ir1–O14_Å": 2.24, "bonded": "Ir to 4 Ir; C to 1 Ir (×4); O to 1 Ir"}, "top": {"eV_against_the_top_on_the_structures_mesh": 0.0, "parting_Ir1–O14_Å": 2.76, "bonded": "Ir to 4 Ir; C to 1 Ir (×3); O to 2 Ir"}, "after": {"eV_against_the_top_on_the_structures_mesh": 0.0, "parting_Ir1–O14_Å": 2.76, "bonded": "Ir to 4 Ir; C to 1 Ir (×3); O to 2 Ir"}}, "at_the_top": {"bonds_to_the_slab_Å": {"Ir1–Ir(s)": [2.64, 2.66, 2.69, 2.7], "C2–Ir(s)": [2.14], "O6–Ir(s)": [2.18, 2.28], "C7–Ir(s)": [2.15], "C17–Ir(s)": [2.04]}, "own_bonds_Å": {"C2–C5": 1.45, "C5–O6": 1.34, "C5–C7": 1.47, "C7–C9": 1.49, "C9–C10": 1.51, "C9–O14": 1.23, "Ir1–C15": 1.86, "C15–O16": 1.16, "Ir1–C17": 2.03, "C17–O18": 1.18}, "bader_charge_e": -0.64, "bader_charges_e": {"Ir1": 0.3, "C2": -0.11, "C5": 0.58, "O6": -1.01, "C7": -0.13, "C9": 0.94, "C10": -0.01, "O14": -1.09, "C15": 0.92, "O16": -1.09, "C17": 0.83, "O18": -1.06}, "work_function_eV": {"clean": 5.81, "with_it": 5.51}, "d_band_centre_of_the_bonded_atoms_when_clean_eV": -2.03, "largest_move_of_a_slab_atom_Å": 0.14, "wavenumbers_cm-1": "28i 37 50 62 80 96 106 116 123 125 146 166 202 216 271 310 338 382 384 395 418 425 440 452 501 526 538 608 641 746 798 891 940 948 960 989 1004 1148 1188 1261 1328 1379 1400 1409 1410 1600 1794 1970 2929 2986 3001 3010 3049 3082", "structure_Å": "Ir1 0.00 0.00 1.86; C2 -0.90 -6.83 2.16; H3 -1.83 -6.90 2.74; H4 -0.16 -7.60 2.42; C5 -0.36 -5.50 1.99; O6 0.95 -5.39 1.69; C7 -1.25 -4.36 2.19; H8 -2.24 -4.73 2.49; C9 -0.98 -3.06 2.86; C10 -2.20 -2.42 3.49; H11 -2.45 -2.99 4.40; H12 -3.07 -2.47 2.81; H13 -1.99 -1.38 3.76; O14 0.14 -2.53 2.95; C15 -0.42 1.13 3.27; O16 -0.69 1.86 4.13; C17 1.90 -0.72 2.00; O18 2.73 -0.79 2.82; Ir(s) -1.34 -1.35 0.02; Ir(s) -1.33 1.39 0.03; Ir(s) 1.50 -1.38 0.11; Ir(s) 1.43 1.41 0.05; Ir(s) -1.34 -6.88 0.07; Ir(s) 1.46 -6.87 0.05; Ir(s) 1.44 -4.04 0.06; Ir(s) -1.37 -4.05 0.06"}}, "notes": ["Whatever has over nine atoms other than H is in a wider cell than the rest. Each energy is taken against its own cell's clean slab.", "Another path has a saddle in rev-vdW-DF2, at +0.80 eV from this top."], "run_times": ["a search for a fragment's poses with the learned potential PET-MAD (143 atoms): 2,325 s on 16 vCPUs (AMD EPYC).", "a search for a step's saddles with the learned potential PET-MAD (143 atoms): 4,451 s on 16 vCPUs (Intel Xeon).", "rev-vdW-DF2 search for a saddle and its ends in our DFT code, with the learned potential PET-MAD choosing the steps, 2 runs (143 atoms): 2,079 to 3,630 s each on 16 vCPUs (AMD EPYC, Intel Xeon).", "rev-vdW-DF2 relaxation of a slab in our DFT code (125 atoms): 186 s on 16 vCPUs (Intel Xeon).", "a run of our DFT code that needed more memory, 2 runs (125 to 143 atoms): 343 to 450 s each on 16 vCPUs (AMD EPYC, Intel Xeon).", "rev-vdW-DF2 single point on a slab in our DFT code, with a search for lower electronic states, 2 runs (125 to 143 atoms): 463 to 863 s each on 32 vCPUs (AMD EPYC, Intel Xeon).", "r²SCAN+rVV10 single point on a slab in our DFT code, with a search for lower electronic states, 2 runs (125 to 143 atoms): 405 to 813 s each on 16 vCPUs (AMD EPYC, Intel Xeon).", "optB88-vdW single point on a slab in our DFT code, with a search for lower electronic states, 2 runs (125 to 143 atoms): 155 to 165 s each on 16 vCPUs (AMD EPYC).", "RPBE single point on a slab in our DFT code, with a search for lower electronic states, 2 runs (125 to 143 atoms): 231 to 522 s each on 16 vCPUs (Intel Xeon).", "rev-vdW-DF2 single point on a slab in our DFT code, with a search for lower electronic states (125 atoms): 291 s on 16 vCPUs (Intel Xeon).", "searches for saddles and their ends with a learned potential, and not DFT (143 atoms): 42 s on one shared H100.", "rev-vdW-DF2 force constants of an adsorbate by finite differences in our DFT code, 3 runs (143 atoms): 1,344 to 2,221 s each on 16 vCPUs (AMD EPYC)."]}